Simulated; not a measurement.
{"formula": "MgNi4O8", "space_group": "R-3m", "property": "band gap", "method": {"name": "HSE06, without phonons or spin–orbit coupling", "program": "dft", "known_error": "In our tests on 44 magnetic insulators of 3d metals, HSE06 missed the measured gap, mostly an edge of absorption, by 0.7 eV on average, and was usually too wide."}, "notes": ["Whether the gap is direct is judged in the zone of the magnetic cell, which is twice as large as the crystal's primitive cell and folds its bands.", "The remaining notes are on the crystal's structure and ground state.", "r²SCAN+U can choose the wrong magnetic order, or give one to a crystal that really has none."], "values": {"band_gap_eV": 1.94, "gap_type": "direct", "least_direct_gap_eV": 1.94, "sizes_of_the_largest_moments_within_atomic_spheres_μB": {"Ni": 1.72}}, "structure": {"cell": {"a": 5.65, "c": 14.647}, "sites": [["Mg", "3a", 0, 0, 0], ["Ni", "3b", 0, 0, 0.5], ["Ni", "9d", 0.5, 0, 0.5], ["O", "6c", 0, 0, 0.2312], ["O", "18h", 0.154, 0.846, 0.098]], "relaxed_in": "r²SCAN+U (U = 2.4 eV on Ni)", "starting_structure": "a calculated one from the Materials Project"}, "ground_state": {"method": "r²SCAN+U", "program": "dft", "energy_above_hull_meV_per_atom": 55, "band_gap_eV": 0.78, "magnetic_order": "antiferromagnetic"}, "run_times": {"this_property": ["HSE06 single point with band energies (26 atoms, 24 k-points, bands at 3 k-points, spin-polarised): 7.1 min on 16 vCPUs (Intel Xeon)."]}}